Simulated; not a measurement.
{"formula": "RbSmSe2", "space_group": "R-3m", "property": "electric field gradients and quadrupole couplings", "method": {"name": "r²SCAN+rVV10", "program": "our DFT code", "known_error": "In our tests on 74 crystals, 83 quadrupole couplings of various elements lay typically 10% from the measured ones, and within 25% four times in five, though small ones can be far off."}, "notes": ["The gradients are for atoms at rest. Vzz is the tensor's principal value of largest size. A coupling is the size of eQVzz/h, for the isotope's tabulated quadrupole moment Q (Stone, IAEA, INDC(NDS)-0833, 2021).", "Any hyperfine field from the 4f moments of Sm is left out.", "The remaining notes are on the crystal's structure and ground state.", "Sm is calculated as trivalent, with its 4f electrons held in the core, so their moment and levels are left out. Its PAW file is pslibrary's, regenerated with an added f projector that was set by agreement with VASP.", "Sm's empty 4f level may really lie below the conduction band, and narrow the gap.", "The gap in r²SCAN+rVV10 is usually too narrow, unless a real 4f level lies inside it."], "structure": {"cell": {"a": 4.277, "c": 23.718}, "sites": [["Rb", "3a", 0, 0, 0], ["Sm", "3b", 0, 0, 0.5], ["Se", "6c", 0, 0, 0.2337]], "relaxed_in": "r²SCAN+rVV10", "starting_structure": "a measured one from the Crystallography Open Database"}, "values": {"sites": {"Rb": {"Vzz_1e21_V_per_m2": -4.83, "asymmetry": 0.0, "Vzz_axis": "along c", "isotope": "87Rb", "quadrupole_coupling_size_MHz": 15.6, "highest_NQR_line_MHz": 7.8}, "Sm": {"Vzz_1e21_V_per_m2": null}, "Se": {"Vzz_1e21_V_per_m2": 0.028, "asymmetry": 0.0}}}, "ground_state": {"method": "r²SCAN+rVV10", "program": "our DFT code", "energy_above_hull_meV_per_atom": 0, "magnetic_order_without_4f_moments": "none"}, "notes_on_the_results": {"notes": ["In 10²¹ V/m², Vzz comes out as +2.73 (asymmetry 0.00) at Sm. That isn't given as a value, since the 4f electrons are frozen as a round shell, which leaves out their own gradient."]}, "run_times": {"this_property": ["Our DFT code, r²SCAN+rVV10 single point with electric field gradients (4 atoms, 392 k-points): 8 s on 4 vCPUs (AMD EPYC)."]}}